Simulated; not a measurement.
{"formula": "C16H12ClNOS", "space_group": "P-1", "property": "relaxed structure and formation energy", "method": {"name": "r²SCAN+rVV10", "program": "dft", "known_error": "On molecular and organic crystals with hydrogen in our tests, none with a Hubbard U, it put 14 formation energies 0.1 eV per atom below their measured enthalpies, and made volumes 5% too small, on average. Its competing phases and elements may have used any of our builds. Put on one zero, their energies agreed within 0.13 meV per atom in nine of ten, but about one magnetic run in fifty ended in another state."}, "notes": ["The hull is built from a list of measured and predicted phases of these elements, in the same method. Most of those were relaxed by a learned potential and then loosely by DFT, which in a few left the potential's cell as it was.", "The formation energy leaves out zero-point energy, which matters with so much hydrogen, and in our tests those of compounds rich in N–H bonds lay 0.06 to 0.19 eV per atom below their measured enthalpies.", "The cohesive energy is relative to free atoms, and not to free molecules.", "An organic compound can lie far above the hull and still keep, since its bonds change only over high barriers.", "The groups are judged by their atoms' distances, and leave out bonds to metals.", "A label such as C1 counts that element's sites, in the structure's order.", "The formation energy is relative to graphite, H₂ molecules, O₂ molecules, N₂ molecules, orthorhombic S₈ and Cl₂ molecules.", "Our list of phases has no other structure of this formula, so none was compared.", "In a crystal of molecules, the gap in r²SCAN+rVV10 was typically 35 to 45% narrower than by G₀W₀ in our tests."], "values": {"formation_energy_eV_per_atom": -0.052, "energy_above_hull_meV_per_atom": 241, "cohesive_energy_eV_per_atom": 5.16, "band_gap_eV": 2.95, "gap_is_direct": true, "least_direct_gap_eV": 2.95, "density_g_per_cm3": 1.48, "volume_Å3_per_atom": 10.58, "magnetic_order": "none", "covalent_groups_of_non_metals_per_formula_unit": {"C16H12ClNOS": 1}, "dimensions_of_bonding": 0, "is_polar": false, "nearest_neighbours_Å": {"H–N": 1.03, "C–H": 1.08, "C–O": 1.24, "C–C": 1.34, "C–Cl": 1.75, "C–S": 1.75}, "neighbours": {"C1, C3, C4, C5, C7, C8, C10 and C11": "1 H at 1.08 Å and 2 C at 1.39 to 1.40 Å (C–C–C 119 to 122°)", "C2": "2 C at 1.39 and 1.40 Å and 1 N at 1.41 Å", "C6": "2 C at 1.39 Å (120° apart) and 1 S at 1.77 Å", "C9": "1 O at 1.24 Å, 1 N at 1.36 Å and 1 C at 1.48 Å", "C12 and C13": "3 C at 1.34 to 1.51 Å", "C14": "2 C at 1.39 and 1.40 Å (122° apart) and 1 Cl at 1.75 Å", "C15": "1 H at 1.09 Å, 1 C at 1.34 Å and 1 S at 1.75 Å (C–C–S 127°)", "C16": "2 H at 1.09 Å (108° apart) and 2 C at 1.51 Å (C–C–C 110°)", "H1": "1 N at 1.03 Å, facing 1 O at 1.81 Å (N–H···O 172°)", "H2, H3, H4, H5, H6, H7, H8, H9, H10, H11 and H12": "1 C at 1.08 to 1.09 Å", "O": "1 C at 1.24 Å", "N": "1 H at 1.03 Å and 2 C at 1.36 and 1.41 Å (C–N–C 129°)", "S": "2 C at 1.75 and 1.77 Å (100° apart)", "Cl": "1 C at 1.75 Å"}, "lowest_mixture_of_other_formulas": [{"formula": "C", "share_of_atoms": 0.453}, {"formula": "CH4", "space_group": "I-43m", "share_of_atoms": 0.234, "formation_energy_eV_per_atom": -0.258, "structure_is_from": "the Materials Project"}, {"formula": "NH4Cl", "space_group": "P-43m", "share_of_atoms": 0.188, "formation_energy_eV_per_atom": -0.706, "structure_is_from": "the Materials Project"}, {"formula": "H2O", "space_group": "R-3", "share_of_atoms": 0.094, "formation_energy_eV_per_atom": -1.067, "structure_is_from": "the Materials Project"}, {"formula": "S", "share_of_atoms": 0.031}], "energy_above_that_mixture_meV_per_atom": 241}, "structure": {"cell": {"a": 8.363, "b": 8.32, "c": 9.99, "alpha": 102.09, "beta": 95.08, "gamma": 90.2}, "sites": [["C", "2i", 0.0471, 0.1875, 0.4317], ["C", "2i", 0.0434, 0.6439, 0.3152], ["C", "2i", 0.1012, 0.2728, 0.677], ["C", "2i", 0.0969, 0.7299, 0.5614], ["C", "2i", 0.146, 0.1889, 0.5513], ["C", "2i", 0.142, 0.6445, 0.4354], ["C", "2i", 0.2019, 0.9866, 0.9154], ["C", "2i", 0.193, 0.1313, 0.0132], ["C", "2i", 0.2129, 0.5666, 0.1194], ["C", "2i", 0.2935, 0.8587, 0.947], ["C", "2i", 0.2794, 0.1493, 0.1409], ["C", "2i", 0.3669, 0.6372, 0.1932], ["C", "2i", 0.3777, 0.8706, 0.076], ["C", "2i", 0.3696, 0.0192, 0.1706], ["C", "2i", 0.4232, 0.6182, 0.319], ["C", "2i", 0.4664, 0.7252, 0.1104], ["H", "2i", 0.0212, 0.4804, 0.8826], ["H", "2i", 0.0822, 0.1219, 0.3336], ["H", "2i", 0.1377, 0.9743, 0.8146], ["H", "2i", 0.1209, 0.2318, -0.0094], ["H", "2i", 0.177, 0.2755, 0.7713], ["H", "2i", 0.1761, 0.7296, 0.6532], ["H", "2i", 0.2575, 0.1229, 0.5466], ["H", "2i", 0.3011, 0.7448, 0.8719], ["H", "2i", 0.2765, 0.2622, 0.2179], ["H", "2i", 0.4194, 0.2352, 0.8305], ["H", "2i", 0.4915, 0.6418, 0.0152], ["H", "2i", 0.4544, 0.3423, 0.6421], ["O", "2i", 0.207, 0.5146, 0.9932], ["N", "2i", 0.0791, 0.5561, 0.1852], ["S", "2i", 0.3206, 0.5309, 0.4328], ["Cl", "2i", 0.4776, 0.0479, 0.332]], "relaxed_in": "r²SCAN+rVV10", "before_relaxation": {"source": "a measured one from the Crystallography Open Database", "space_group": "P-1", "cell": {"a": 8.496, "b": 8.72, "c": 10.052, "alpha": 101.93, "beta": 95.18, "gamma": 90.31}, "sites": [["C", "2i", 0.0362, 0.1996, 0.4275], ["C", "2i", 0.0464, 0.6518, 0.318], ["C", "2i", 0.0921, 0.265, 0.6696], ["C", "2i", 0.1014, 0.7189, 0.5615], ["C", "2i", 0.1327, 0.1915, 0.5429], ["C", "2i", 0.1437, 0.642, 0.4345], ["C", "2i", 0.2022, 0.9881, 0.9298], ["C", "2i", 0.2078, 0.1269, 0.0228], ["C", "2i", 0.2098, 0.5702, 0.1215], ["C", "2i", 0.2847, 0.8619, 0.959], ["C", "2i", 0.297, 0.1406, 0.1455], ["C", "2i", 0.3625, 0.64, 0.1952], ["C", "2i", 0.3745, 0.8692, 0.0829], ["C", "2i", 0.378, 0.0126, 0.1751], ["C", "2i", 0.4174, 0.6194, 0.3182], ["C", "2i", 0.4584, 0.7259, 0.1125], ["H", "2i", 0.001, 0.458, 0.867], ["H", "2i", 0.064, 0.15, 0.3421], ["H", "2i", 0.1422, 0.9788, 0.8462], ["H", "2i", 0.1514, 0.2118, 0.003], ["H", "2i", 0.1578, 0.2587, 0.7474], ["H", "2i", 0.1671, 0.715, 0.6398], ["H", "2i", 0.2259, 0.1362, 0.5354], ["H", "2i", 0.2802, 0.7688, 0.8938], ["H", "2i", 0.3031, 0.2354, 0.2086], ["H", "2i", 0.4396, 0.2426, 0.8376], ["H", "2i", 0.4764, 0.656, 0.027], ["H", "2i", 0.4806, 0.343, 0.6497], ["O", "2i", 0.2057, 0.5114, 0.9983], ["N", "2i", 0.0772, 0.572, 0.1859], ["S", "2i", 0.315, 0.5276, 0.4256], ["Cl", "2i", 0.4898, 0.0353, 0.332]]}}, "measured": ["Measured at 298 K: a = 8.496 Å, b = 8.720 Å, c = 10.052 Å, α = 101.93°, β = 95.18° and γ = 90.31° (Sabari et al., Acta Crystallographica E, 2012; COD 2235372). The relaxed volume is 6.7% smaller. In the measured cell, the relaxed fractional coordinates put every atom but H within 0.18 Å of its measured place, and every H within 0.35 Å. A measured place of H is often rough, above all where it was found with X-rays, which hardly see H and put it too near the atom that it is bonded to."], "notes_on_the_results": {"notes": ["DFT reaches this structure both by itself and after a learned potential has taken the relaxation's first steps. No distortion of lower symmetry was looked for, except any that an order of spins or orbitals brings, so the crystal may be unstable against one.", "Its volume ends 7% smaller than in the measured structure from which it began. The calculation leaves out thermal and zero-point expansion.", "The strongest bonds, judged by their lengths, form separate C₁₆H₁₂ONSCl groups, and the shortest contact between those is H–O at 1.81 Å. Between atoms other than H it is O–N at 2.84 Å.", "No moments survive from a start with parallel spins.", "The band gap is direct, at the zone-boundary point k = (0.5, 0, 0). The conduction bands are as low at a point near k = (0.47, −0.28, 0.06), to within 0.01 eV. Here k is in the reciprocal axes of the conventional cell."]}, "run_times": {"relaxation_and_ground_state": ["The learned potential PET-MAD, first guess at the structure, which DFT may not use (64 atoms): 29 s on 4 vCPUs (Intel Xeon).", "r²SCAN+rVV10 single point, 2 runs (64 atoms, 18 k-points, spin-polarised): 13 to 19 s each on 16 vCPUs (AMD EPYC).", "r²SCAN+rVV10 relaxation, 4 runs (64 atoms): from 10 s (18 k-points, 2 steps) to 45 s (18 k-points, 15 steps) on 16 vCPUs, summing to 2.0 min.", "r²SCAN+rVV10 single point with band energies, 2 runs (64 atoms, 18 k-points): 15 s (bands at 33 k-points) and 38 s (bands at 96 k-points) on 16 vCPUs.", "Together these used 57 vCPU-minutes."]}}